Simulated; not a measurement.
{"formula": "Rb2AgF6", "space_group": "I4/mmm", "property": "band gap", "method": {"name": "HSE06, without phonons or spin–orbit coupling", "program": "dft", "known_error": "We have no test on such magnets, and in our tests on 44 magnetic insulators of 3d metals HSE06 missed the measured gap by 0.7 eV on average."}, "notes": ["Whether the gap is direct is judged in the zone of the magnetic cell, which is twice as large as the crystal's primitive cell and folds its bands.", "The remaining notes are on the crystal's structure and ground state.", "r²SCAN can choose the wrong magnetic order, or give one to a crystal that really has none."], "caution": "The crystal's structure or ground state is in some doubt; see the notes after the results.", "values": {"band_gap_eV": 2.05, "gap_type": "indirect, but nearly direct", "least_direct_gap_eV": 2.07, "sizes_of_the_largest_moments_within_atomic_spheres_μB": {"Ag": 0.37, "F": 0.24}}, "structure": {"cell": {"a": 5.918, "c": 9.046}, "sites": [["Rb", "4d", 0, 0.5, 0.25], ["Ag", "2a", 0, 0, 0], ["F", "4e", 0, 0, 0.2312], ["F", "8h", 0.23, 0.23, 0]], "relaxed_in": "r²SCAN", "starting_structure": "a calculated one from the Alexandria database"}, "ground_state": {"method": "r²SCAN", "program": "dft", "energy_above_hull_meV_per_atom": 8, "band_gap_eV": 0.57, "magnetic_order": "antiferromagnetic"}, "notes_on_the_results": {"notes": ["The remaining notes are on the crystal's structure and ground state.", "The crystal's relaxation began in space group Fm-3m with 9 atoms in the primitive cell, and didn't keep that symmetry.", "The crystal lies 8 meV per atom above another structure of this formula, one from OQMD in space group C2/m."]}, "run_times": {"this_property": ["HSE06 single point with band energies (18 atoms, 32 k-points, bands at 1 k-point, spin-polarised): 36 s on 16 vCPUs (Intel Xeon)."]}}